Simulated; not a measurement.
{"material": "amorphous Hf₆₅Al₃₅ oxide", "family": "amorphous high-κ oxides", "design": {"base": "Hf", "second": "Al", "second_percent": 35, "third": null, "third_percent": 0, "fourth": null, "fourth_percent": 0, "nitrogen": 0}, "nominal_atomic_percent": {"Al": 12.39, "Hf": 23.01, "O": 64.6}, "method": "One cell of this glass, which learned potentials quenched from the melt and DFT then relaxed. One cell's values scatter about the glass's. Springs kept the hot anions from pairing. So fast a quench leaves more disorder than a real glass has, and the composition may really crystallise or unmix. VASP then calculated the cells in r²SCAN+rVV10 at one k-point, without spin. A learned potential proposes how the ions follow a strain or a field, and directions in which it slides are pinned. That can leave one cell's modulus a fifth too high. The moduli are Voigt's averages, an upper bound. Neighbours are counted within 1.32 times the cation's usual distance to its three nearest anions, and their means are over the cations. The mean bond length averages each kind of bond's median. The formation energy is from the elements' crystals and molecules, with no correction. The electrons' responses are plain r²SCAN's. The spectrum is of independent electrons on a finer mesh, with the empty bands raised by HSE06's shift. Tauc's line is fitted where α is 30,000 to 200,000 per cm, and no gap is given where it ends well below the cells' lowest transitions. The index is at 633 nm, from ε∞ in a finite field, with that spectrum's dispersion.", "check_against_measurements": {"summary": "Against measurements on dense films and bulk glasses of oxides and oxynitrides, this method's mean error, and its root-mean-square error in a change, were: density 1% low and 5% (45 cases); Young's modulus 18% low and 21% (29 cases); index 1% high and 3% (34 cases); dielectric constant κ 3% low and 37% (76 cases); Tauc gap 13% low and 23% (31 cases, and 1 with no value). Over amorphous materials of all sorts, they were 1% high and 2% for 50 bond lengths, and 1% high and 13% for 53 coordination numbers. No formation energy or thermal conductivity was compared.", "properties": {"density": {"bar": "met", "least_change_taken_as_resolved": "12%"}, "Young's modulus": {"bar": "missed, with an error in a change of 21% (23% among films), against a bar of 11% and 64% for predicting no change", "least_change_taken_as_resolved": "26%"}, "refractive index": {"bar": "missed, with an error in a change of 4.1% among films, against a bar of 3.5% and 19% for predicting no change", "least_change_taken_as_resolved": "7%"}, "dielectric constant κ": {"bar": "missed, with an error in a change of 37% (45% among films), against a bar of 15% and 90% for predicting no change", "least_change_taken_as_resolved": "57%"}, "Tauc gap": {"bar": "missed, with an error in a change of 23%, against a bar of 9% and 39% for predicting no change", "least_change_taken_as_resolved": "26%"}, "mean bond length": {"bar": "missed, with an error in a change of 2.7% among films, against a bar of 2% and 22% for predicting no change", "least_change_taken_as_resolved": "4%"}, "mean coordination number": {"bar": "missed, with an error in a change of 13% (15% among films), against a bar of 10% and 69% for predicting no change", "least_change_taken_as_resolved": "17%"}}}, "atoms_in_the_cell": {"Al": 12, "Hf": 22, "O": 62}, "density_g_per_cm3": 7.503, "youngs_modulus_gpa": 145.131, "mean_coordination": 5.618, "mean_bond_length_angstrom": 2.02, "formation_energy_ev_per_atom": -3.552, "bulk_modulus_gpa": 119.602, "shear_modulus_gpa": 55.916, "failures": [], "structure_from_the_learned_potential": {"cubic_cell_side_angstrom": 10.518, "positions_angstrom": {"Al": [[3.034, 1.395, 8.338], [8.57, 5.297, 3.131], [3.193, 4.584, 8.975], [5.273, 0.165, 10.369], [1.987, 1.04, 5.334], [0.308, 0.879, 8.166], [7.109, 4.926, 6.307], [2.744, 8.448, 0.099], [3.482, 7.337, 7.306], [1.125, 8.067, 8.073], [0.243, 3.538, 4.537], [10.354, 9.637, 6.167]], "Hf": [[0.633, 4.434, 0.803], [8.792, 1.417, 3.044], [5.302, 8.293, 1.808], [3.123, 4.873, 5.464], [0.911, 0.645, 0.742], [8.659, 7.338, 7.144], [0.05, 4.691, 7.824], [8.145, 10.101, 0.254], [5.848, 2.769, 8.626], [5.927, 9.622, 7.515], [5.449, 10.298, 4.307], [3.178, 2.545, 2.932], [5.718, 7.052, 4.746], [5.797, 3.39, 4.337], [8.518, 6.355, 0.38], [3.769, 5.452, 1.82], [6.546, 3.119, 1.284], [7.989, 1.415, 6.136], [8.923, 2.622, 9.762], [5.88, 6.275, 9.168], [10.419, 8.136, 2.056], [2.583, 8.745, 4.614]], "O": [[2.403, 1.074, 1.897], [5.001, 7.762, 8.167], [10.168, 4.447, 3.137], [2.535, 7.776, 9.027], [2.133, 8.246, 6.616], [8.99, 8.353, 0.355], [1.018, 4.383, 5.964], [9.768, 10.36, 2.01], [4.396, 5.142, 10.16], [0.163, 6.388, 0.937], [9.424, 2.358, 4.72], [9.734, 8.108, 5.712], [10.279, 2.697, 8.252], [6.936, 3.135, 5.988], [1.744, 0.979, 9.473], [6.442, 8.566, 3.563], [1.51, 2.329, 4.165], [5.202, 5.03, 5.401], [7.688, 0.419, 4.278], [7.795, 9.148, 7.286], [6.052, 4.664, 7.89], [1.294, 7.937, 3.378], [5.356, 1.951, 0.025], [7.849, 6.616, 8.998], [5.164, 8.806, 5.79], [1.225, 9.129, 0.675], [7.366, 2.821, 3.107], [9.546, 4.622, 9.898], [3.838, 3.026, 4.977], [7.096, 3.691, 9.945], [9.661, 0.618, 9.731], [6.388, 7.009, 0.487], [7.989, 1.641, 0.964], [4.033, 9.086, 3.218], [1.522, 4.579, 9.439], [7.833, 4.8, 1.559], [7.362, 5.179, 4.393], [6.067, 0.645, 6.191], [3.658, 6.932, 5.321], [6.67, 10.012, 9.438], [4.563, 0.518, 8.541], [6.389, 10.045, 1.362], [0.989, 10.142, 4.958], [2.472, 3.826, 1.35], [8.832, 5.065, 6.903], [4.964, 3.836, 2.365], [6.91, 6.727, 6.378], [1.842, 1.32, 7.046], [10.422, 2.533, 0.88], [8.835, 6.964, 2.568], [5.041, 1.562, 3.33], [3.379, 7.25, 1.179], [4.143, 9.464, 0.325], [9.704, 0.676, 6.695], [0.326, 9.559, 7.931], [0.002, 6.739, 8.069], [2.748, 4.974, 3.524], [5.155, 6.45, 2.873], [3.451, 0.157, 5.014], [3.189, 5.583, 7.503], [3.746, 3.014, 8.383], [7.598, 1.86, 8.213]]}}, "structure_relaxed_by_dft": {"cubic_cell_side_angstrom": 10.508, "positions_angstrom": {"Al": [[3.031, 1.39, 8.333], [8.555, 5.285, 3.126], [3.188, 4.569, 8.974], [5.282, 0.164, 10.354], [1.985, 1.053, 5.325], [0.306, 0.881, 8.165], [7.097, 4.922, 6.297], [2.748, 8.445, 0.104], [3.472, 7.329, 7.304], [1.122, 8.061, 8.079], [0.241, 3.544, 4.539], [10.353, 9.625, 6.164]], "Hf": [[0.627, 4.419, 0.816], [8.785, 1.441, 3.034], [5.31, 8.278, 1.8], [3.114, 4.865, 5.468], [0.896, 0.636, 0.747], [8.652, 7.329, 7.138], [0.054, 4.689, 7.829], [8.143, 10.092, 0.257], [5.857, 2.773, 8.583], [5.911, 9.611, 7.509], [5.459, 10.298, 4.291], [3.18, 2.543, 2.932], [5.69, 7.057, 4.744], [5.793, 3.39, 4.335], [8.516, 6.345, 0.371], [3.763, 5.449, 1.827], [6.527, 3.118, 1.272], [7.986, 1.412, 6.13], [8.907, 2.625, 9.754], [5.868, 6.265, 9.158], [10.401, 8.128, 2.061], [2.588, 8.75, 4.615]], "O": [[2.381, 1.072, 1.909], [5.002, 7.753, 8.148], [10.153, 4.433, 3.125], [2.543, 7.771, 9.021], [2.124, 8.246, 6.616], [8.988, 8.343, 0.353], [1.014, 4.379, 5.966], [9.745, 10.349, 2.0], [4.395, 5.122, 10.157], [0.168, 6.376, 0.944], [9.4, 2.378, 4.733], [9.739, 8.092, 5.707], [10.272, 2.693, 8.247], [6.905, 3.123, 6.016], [1.744, 0.981, 9.472], [6.449, 8.557, 3.561], [1.496, 2.333, 4.159], [5.191, 5.027, 5.395], [7.684, 0.425, 4.265], [7.787, 9.143, 7.266], [6.038, 4.675, 7.867], [1.306, 7.934, 3.37], [5.363, 1.946, 0.002], [7.833, 6.621, 8.985], [5.124, 8.811, 5.774], [1.223, 9.112, 0.674], [7.35, 2.817, 3.099], [9.535, 4.617, 9.888], [3.831, 3.019, 4.972], [7.08, 3.704, 9.915], [9.654, 0.616, 9.72], [6.38, 6.987, 0.491], [7.975, 1.649, 0.956], [4.047, 9.055, 3.22], [1.518, 4.557, 9.437], [7.833, 4.782, 1.553], [7.361, 5.138, 4.397], [6.062, 0.642, 6.179], [3.641, 6.919, 5.324], [6.672, 9.999, 9.422], [4.558, 0.504, 8.523], [6.389, 10.042, 1.364], [0.991, 10.14, 4.952], [2.466, 3.823, 1.357], [8.816, 5.053, 6.911], [4.957, 3.836, 2.369], [6.909, 6.725, 6.351], [1.842, 1.318, 7.04], [10.401, 2.521, 0.894], [8.821, 6.95, 2.562], [5.051, 1.567, 3.307], [3.395, 7.245, 1.168], [4.153, 9.452, 0.322], [9.703, 0.674, 6.688], [0.326, 9.553, 7.934], [10.506, 6.733, 8.079], [2.738, 4.955, 3.527], [5.155, 6.434, 2.875], [3.446, 0.185, 4.967], [3.184, 5.575, 7.509], [3.75, 3.007, 8.367], [7.604, 1.847, 8.21]]}}, "run_times": ["melt and quench on the learned potential PET-MAD-S 1.6 (with VASP's single points, to correct its pressure), 6 runs (96 to 99 atoms): 6,491 to 7,224 s each on 4 vCPUs (AMD EPYC).", "r²SCAN+rVV10 relaxation in VASP, 6 runs (96 to 99 atoms): 255 to 1,175 s each on 16 vCPUs (AMD EPYC, Intel Xeon).", "r²SCAN response to a field in VASP, 4 runs (96 to 99 atoms): 770 to 1,406 s each on 16 vCPUs (AMD EPYC, Intel Xeon).", "r²SCAN+rVV10 force constants in VASP, 4 runs (96 to 99 atoms): 452 to 2,033 s each on 16 vCPUs (AMD EPYC, Intel Xeon).", "r²SCAN+rVV10 elastic constants in VASP, 6 runs (96 to 99 atoms): 644 to 1,374 s each on 16 vCPUs (AMD EPYC, Intel Xeon).", "HSE06 levels in VASP, 4 runs (96 to 99 atoms): 115 to 217 s each on 16 vCPUs (AMD EPYC, Intel Xeon).", "r²SCAN optical spectrum in VASP, 4 runs (96 to 99 atoms): 685 to 769 s each on 16 vCPUs (AMD EPYC, Intel Xeon)."]}